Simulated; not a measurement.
{"formula": "Ag3VSe4", "space_group": "Pmn2_1", "property": "electric field gradients and quadrupole couplings", "method": {"name": "r²SCAN+rVV10", "program": "dft", "known_error": "In our tests on 74 crystals, 83 quadrupole couplings of various elements lay typically 10% from the measured ones, and within 25% four times in five, though small ones can be far off."}, "notes": ["The gradients are for atoms at rest. Vzz is the tensor's principal value of largest size. A coupling is the size of eQVzz/h, for the isotope's tabulated quadrupole moment Q (Stone, IAEA, INDC(NDS)-0833, 2021). A site's number counts its element's sites in the structure's order.", "The remaining notes are on the crystal's structure and ground state.", "r²SCAN+rVV10 puts Cu's and Ag's filled d levels too high, so such a compound's gap is typically 0.6 to 1.1 eV too narrow, and can close."], "caution": "Some of these results are doubtful; see the notes after them.", "values": {"sites": {"Ag1": {"Vzz_1e21_V_per_m2": 2.95, "asymmetry": 0.46}, "Ag2": {"Vzz_1e21_V_per_m2": 3.74, "asymmetry": 0.96}, "V": {"Vzz_1e21_V_per_m2": 0.41, "asymmetry": 0.33, "Vzz_axis": "at 23° to its shortest bond (to Se)", "isotope": "51V", "quadrupole_coupling_size_MHz": 0.511, "highest_NQR_line_MHz": 0.108}, "Se1": {"Vzz_1e21_V_per_m2": -2.79, "asymmetry": 0.37}, "Se2": {"Vzz_1e21_V_per_m2": -0.54, "asymmetry": 0.36}, "Se3": {"Vzz_1e21_V_per_m2": -2.95, "asymmetry": 0.31}}}, "structure": {"cell": {"a": 7.985, "b": 7.068, "c": 7.009}, "sites": [["Ag", "2a", 0, 0.1456, 0], ["Ag", "4b", 0.2518, 0.3169, 0.489], ["V", "2a", 0, 0.8207, 0.5173], ["Se", "2a", 0, 0.1245, 0.6302], ["Se", "2a", 0, 0.8242, 0.1932], ["Se", "4b", 0.2367, 0.6658, 0.6216]], "relaxed_in": "r²SCAN+rVV10", "starting_structure": "a calculated one from the Alexandria database"}, "ground_state": {"method": "r²SCAN+rVV10", "program": "dft", "energy_above_hull_meV_per_atom": 59, "magnetic_order": "none"}, "notes_on_the_results": {"notes": ["By Löwdin's projections, V's d orbitals hold 3.74 electrons, and dxy + dx²−y² − (dxz + dyz)/2 − dz² is 0.00, with z along the axis of Vzz. These counts move charge from anions to cations, so they compare only between sites with like neighbours, and to about 0.03 electron. A positive imbalance makes Vzz more positive, but uneven p orbitals, which aren't counted, often outweigh it.", "Where the asymmetry is near 1, Vzz's sign and axis say little."]}, "run_times": {"this_property": ["r²SCAN+rVV10 single point with electric field gradients (16 atoms, 96 k-points): 85 s on 4 vCPUs (Intel Xeon).", "r²SCAN+rVV10 single point (16 atoms, 96 k-points): 2.7 min on 4 vCPUs (Intel Xeon).", "Together these used 16 vCPU-minutes."]}}